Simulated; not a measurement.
{"formula": "ZnS2", "space_group": "Pa-3", "property": "an insulator's quasiparticle gap, as photoemission measures it", "method": {"name": "G₀W₀, starting from the crystal as relaxed in r²SCAN", "program": "dft", "settings": {"start": "HSE06"}, "as_run": ["G₀W₀ from HSE06, by the DFT code, on the structure that r²SCAN relaxed in the DFT code, with the screening's full dependence on frequency and without spin–orbit coupling or phonons."], "by_quantity": ["band gap, least direct gap: G₀W₀ from HSE06"], "in_general": "One step of many-body perturbation theory corrects a starting functional's band edges for screened exchange and correlation. Excitons, phonons and spin–orbit coupling, which usually lower absorption edges, are left out. Started from r²SCAN it averaged 0.1 eV above 24 simple solids' measured gaps, and started from HSE06 0.3, scattering by 0.2. From r²SCAN, shallow filled d levels left gaps too narrow, by 1.4 eV in CuCl and 0.5 in ZnO, probably partly because our basis is incomplete. The DFT code calculates the quasiparticle levels. Our own scripts extrapolate them in plane waves and k-points, interpolate the corrections onto the crystal's denser bands, and for heavy atoms may estimate spin–orbit coupling from its effect in r²SCAN."}, "notes": ["G₀W₀ from HSE06, by the DFT code, on the structure that r²SCAN relaxed in the DFT code, with the screening's full dependence on frequency and without spin–orbit coupling or phonons."], "caution": "Some of these results are doubtful; see the notes after them.", "structure": {"cell": {"a": 5.949}, "sites": [["Zn", "4a", 0, 0, 0], ["S", "8c", 0.3994, 0.3994, 0.3994]], "relaxed_in": "r²SCAN", "starting_structure": "a calculated one from the Materials Project"}, "values": {"band_gap_by_G₀W₀_from_HSE06_in_eV": 2.96, "least_direct_gap_by_G₀W₀_from_HSE06_in_eV": 3.38, "excess_of_the_least_direct_gap_over_the_band_gap_by_G₀W₀_from_HSE06_in_eV": 0.42}, "notes_on_the_results": {"notes": ["Band gap by G₀W₀: 2.96 eV, indirect, from Γ to a point near k = (0.23, 0.23, 0.23). The least direct gap is 3.38 eV, at Γ. Here k is in the reciprocal axes of the conventional cell.", "In HSE06, G₀W₀'s two edge states lie 2.53 eV apart. With bare exact exchange in place of HSE06's exchange and correlation they would lie 8.9 eV apart, so screening takes back 6.0 eV. The quasiparticles' weights Z are 0.79 at the top and 0.80 at the bottom.", "Convergence: 32 k-points, with the screening and the empty bands cut off at 100 eV, give an unconverged 2.93 eV. Extrapolating the mesh, from 16 and 32 points, changes that by +0.01 eV. Extrapolating the basis, by runs with harder PAW files and cutoffs of up to 260 eV on a coarser mesh, from r²SCAN, and by a remainder that is fitted to higher cutoffs in small cells, changes it by +0.02 eV. An edge lies between the mesh's points, where the correction is interpolated. The numerical error is about ±0.07 eV, mostly from the basis.", "Spin–orbit coupling changes r²SCAN's gap by under 0.02 eV."], "on_the_method": {"caveats": ["An edge lies between the mesh's points, where the correction is interpolated. The numerical error is about ±0.07 eV, mostly from the basis."], "uncertainty_of_the_calculation": {"band gap": "0.07 eV"}}}, "run_times": {"this_calculation": ["G₀W₀@HSE06 quasiparticle energies with their ground state, 2 runs (12 atoms, 526 bands, 100 eV screening cutoff): 50 s (16 k-points) and 72 s (32 k-points) on 4 vCPUs (Intel Xeon).", "G₀W₀@r²SCAN quasiparticle energies with their ground state, 4 runs (12 atoms, 4 k-points): from 7 s (578 bands, 105 eV screening cutoff) to 49 s (2,068 bands, 260 eV screening cutoff) on 4 vCPUs, summing to 82 s.", "r²SCAN single point with band energies, 2 runs (12 atoms, 54 k-points): 3 s (bands at 3 k-points) and 3 s (bands at 2 k-points) on 4 vCPUs (AMD EPYC).", "r²SCAN+SOC single point with band energies (12 atoms, 54 k-points, with a search for the band edges over many further k-points): 6 s on 16 vCPUs (AMD EPYC).", "Together these used 16 vCPU-minutes."]}}